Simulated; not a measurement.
{"formula": "Y6FeAl2", "space_group": "P-62m", "property": "electric field gradients and quadrupole couplings", "method": {"name": "r²SCAN", "program": "dft", "known_error": "In our tests on 74 crystals, none a known magnet or with a U, 83 quadrupole couplings lay typically 10% from the measured ones, but small ones can be far off, and in four salts with nearly degenerate d orbitals Fe's Mössbauer splittings were mostly 1.6 to 3 times too large."}, "notes": ["The gradients are for atoms at rest. Vzz is the tensor's principal value of largest size. A coupling is the size of eQVzz/h, for the isotope's tabulated quadrupole moment Q (Stone, IAEA, INDC(NDS)-0833, 2021). A site's number counts its element's sites in the structure's order.", "The gradients are those of the magnetic state, whose order, uneven filling of the orbitals or slight distortion can give a site a gradient or an asymmetry that the structure's symmetry forbids. Where it makes a site's atoms differ, the largest is given. An NQR line leaves out the hyperfine field of that order, which would split it.", "The remaining notes are on the crystal's structure and ground state.", "r²SCAN puts the magnetic metals Cr, Fe and Co too low in energy beside many of their compounds, so one that has been made can seem unstable, most of all where that element is among its competing phases.", "r²SCAN can give a metal moments that are too large, or that the real one lacks, and can choose the wrong order."], "caution": "Some of these results are doubtful; see the notes after them.", "values": {"sites": {"Y1": {"Vzz_1e21_V_per_m2": -2.36, "asymmetry": 0.55}, "Y2": {"Vzz_1e21_V_per_m2": 1.14, "asymmetry": 0.49}, "Fe": {"Vzz_1e21_V_per_m2": 0.19, "asymmetry": 0.0}, "Al": {"Vzz_1e21_V_per_m2": 2.98, "asymmetry": 0.0, "Vzz_axis": "along c", "isotope": "27Al", "quadrupole_coupling_size_MHz": 10.6, "highest_NQR_line_MHz": 3.17}}}, "structure": {"cell": {"a": 8.458, "c": 3.916}, "sites": [["Y", "3f", 0.4065, 0, 0], ["Y", "3g", 0.7567, 0, 0.5], ["Fe", "1a", 0, 0, 0], ["Al", "2d", "1/3", "2/3", 0.5]], "relaxed_in": "r²SCAN", "starting_structure": "a calculated one from the Alexandria database"}, "ground_state": {"method": "r²SCAN", "program": "dft", "energy_above_hull_meV_per_atom": 59, "magnetic_order": "ferrimagnetic"}, "notes_on_the_results": {"notes": ["By Löwdin's projections, Al's p orbital along the axis of Vzz holds 0.74 electrons, and the two across it 0.96 each on average. These counts move charge from anions to cations, so they compare only between sites with like neighbours, and to about 0.03 electron. In our tests such counts followed large changes of a gradient, but not always those of about 10%.", "At Y1, Y2 and Fe, a coarser mesh of k-points may change the gradient by up to a quarter, or by 0.04 × 10²¹ V/m² where it is small."]}, "run_times": {"this_property": ["r²SCAN single point with electric field gradients, 2 runs (9 atoms, spin-polarised): 52 s (1,024 k-points) and 72 s (2,100 k-points) on 16 vCPUs (AMD EPYC).", "r²SCAN single point (9 atoms, 468 k-points, spin-polarised): 93 s on 4 vCPUs (AMD EPYC).", "Together these used 39 vCPU-minutes."]}}